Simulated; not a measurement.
{"formula": "Rb2PbO3", "space_group": "Pnma", "property": "Bader charges", "method": {"name": "r²SCAN, with Bader's analysis of the density", "program": "our DFT code", "known_error": "In our tests on over 100 crystals, our DFT code's and VASP's mean charges of an element differed by 0.01 e in the median, and by about 0.3 e at most, in perchlorates, where our DFT code's match a calculation with all the electrons."}, "notes": ["A Bader charge is not an oxidation state: in a salt it's usually smaller, and in an alloy it also counts how the atoms share the space.", "Our own script averages the atoms' charges, and gives any maximum of the density on a bond between two like atoms of a non-metal or metalloid to those atoms.", "The values leave out spin–orbit coupling.", "The remaining notes are on the crystal's structure and ground state.", "The gap in r²SCAN is typically 20 to 30% too narrow, by our tests."], "structure": {"cell": {"a": 6.061, "b": 10.911, "c": 7.392}, "sites": [["Rb", "8d", 0.2346, 0.087, 0.1076], ["Pb", "4c", 0.2657, 0.25, 0.6571], ["O", "4c", 0.3376, 0.25, 0.3885], ["O", "8d", 0.0068, 0.1201, 0.7289]], "relaxed_in": "r²SCAN", "starting_structure": "a measured one from the Crystallography Open Database"}, "values": {"mean_charges_e": {"Rb": 0.85, "Pb": 1.91, "O": -1.2}, "mean_basin_volumes_Å3": {"Rb": 26.0, "Pb": 17.0, "O": 17.7}}, "ground_state": {"method": "r²SCAN", "program": "our DFT code", "energy_above_hull_meV_per_atom": 0, "magnetic_order": "none"}, "run_times": {"this_property": ["Our DFT code, r²SCAN single point with Bader charges (24 atoms, 90 k-points): 14 s on 16 vCPUs (AMD EPYC)."]}}